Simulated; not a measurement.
{"formula": "Ca2MgPt7P3", "space_group": "I-4m2", "property": "optical response and colour of a metal", "method": {"name": "r²SCAN", "program": "dft", "known_error": "In our tests on 21 metals, its reflectance near 633 nm missed the measured one by 4 percentage points in the median, but by 19 to 28 in copper, TiN and AuAl₂, and in an earlier test by 38 in VN."}, "notes": ["The spectrum is that of independent particles, without local fields or spin–orbit coupling. The free electrons' damping isn't calculated, but taken as 0.1 eV. The transitions between bands are smeared by 0.1 eV, and their lifetimes, which would smooth peaks and dips, are left out.", "A reflectance is a flat surface's at normal incidence, and the colour is that of its mirror reflection in daylight. They and ε are means over polarisations. The film is free-standing and has that mean ε, and the sunlight is AM1.5G. The sphere is far smaller than the wavelength, and a value for a range is a mean over photon energy.", "The lowest plasmon is taken as the first energy at which ε₁ rises through zero with an ε₂ under 2, or under 5 if that zero is sharp. The strongest peak of energy loss can lie far higher. Over 8 eV ε₁ often grazes zero, so the plasmon can be many eV wide, and another zero could have counted. Its energy hasn't been tested against measurement."], "structure": {"cell": {"a": 4.031, "c": 26.885}, "sites": [["Ca", "4e", 0, 0, 0.1657], ["Mg", "2a", 0, 0, 0], ["Pt", "2b", 0, 0, 0.5], ["Pt", "4e", 0, 0, 0.2926], ["Pt", "4f", 0, 0.5, 0.0735], ["Pt", "4f", 0, 0.5, 0.575], ["P", "2c", 0, 0.5, 0.25], ["P", "4e", 0, 0, 0.3775]], "relaxed_in": "r²SCAN", "starting_structure": "a calculated one, made by putting other elements into a structure from the Materials Project or the Crystallography Open Database and relaxing it with the learned potential PET-OMat"}, "values": {"unscreened_plasma_energy_of_free_electrons_eV": 2.38, "least_unscreened_plasma_energy_over_polarisations_eV": 1.29, "polarisation_of_plasmon_and_onset": "across c", "lowest_plasmon_eV": 15.92, "interband_onset_eV": null, "reflectance_percent": {"450 nm": 50, "550 nm": 54, "633 nm": 61, "650 nm": 62}, "permittivity_at_633_nm": {"ε1": -5.3, "ε2": 20}, "interband_ε2": {"0.5 eV": 30, "0.75 eV": 24, "1 eV": 40, "1.25 eV": 50, "1.5 eV": 40, "2 eV": 20, "3 eV": 12, "5 eV": 6.8}, "plasmonic_quality_−ε1/ε2_at_633_nm": 0.26, "colour_CIELAB": {"L*": 79, "a*": 2, "b*": 6, "C*": 6}, "sunlight_absorbed_by_an_opaque_piece_percent": 41, "daylight_through_a_10_nm_film_percent": 25, "width_of_hyperbolic_range_eV": 0.0, "absorption_of_a_small_sphere_in_water_um2_per_um3": {"400 to 700 nm": 18, "700 to 1350 nm": 3.2}, "mean_interband_ε2_from_800_to_2500_nm": 37}, "ground_state": {"method": "r²SCAN", "program": "dft", "energy_above_hull_meV_per_atom": 0, "magnetic_order": "none"}, "notes_on_the_results": {"notes": ["The free electrons' plasma energy is 2.38 eV (2.8 across c and 1.3 along c). The plasmon is given for light polarised across c, where the crystal conducts best. That polarisation's ε₁ first rises through zero at 0.49 eV, but with an ε₂ of 42 that is too damped to count as a plasmon. The lowest zero that is sharp, or has little loss, is the plasmon at 15.92 eV.", "Up to 8 eV, the mean ε₂ of the transitions between bands has a local peak of 50 at 1.2 eV. For light polarised across c, the ε₂ of the transitions between bands is already over 1 at 0.3 eV, the lowest energy that is looked at, so no onset is given. A clear window, in which it stays under 1 just above the plasmon, is looked for only where the plasmon lies under 5 eV.", "At 633 nm, by axis, ε is −8.5 + 18i across c and 1.1 + 26i along c. Depending on the polarisation, it reflects 63% across c and 57% along c, a contrast of 6 points.", "The absorption of a small sphere of it in water has no strong, clear peak between 0.5 and 5 eV, but rises to 56 μm² per μm³ by 5 eV. The sphere's plasmon needs ε₁ near −3.5 and a small ε₂.", "From 3.43 eV to 4.26 eV, ε₁ is negative for one polarisation and positive for another, and that is the widest of several such stretches. But to count as hyperbolic it has to be larger in size than ε₂ in both, and no such range is 0.05 eV wide. Within that stretch it comes nearest at 3.87 eV, where ε is 1.0 + 7.6i across c and −1.0 + 7.9i along c."]}, "run_times": {"this_property": ["r²SCAN single point with independent-particle optics (13 atoms, 288 k-points, 198 bands, k·p interpolation between the k-points): 2.0 min on 4 vCPUs (AMD EPYC)."]}}